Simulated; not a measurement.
{"formula": "Fe3RuAl4", "space_group": "P4/mmm", "property": "magnetic moments under pressure", "method": {"name": "r²SCAN, from cells of slightly less and more volume with the shape and atoms relaxed, at 0 K", "program": "dft", "known_error": "In our tests of r²SCAN on three strongly magnetic metals, the net moment's fall with pressure was within 12% of the measured one in two of them, but three times too small in YFe₂, and in 29 crystals whose d ln m/d ln V was 1 or more, another meta-GGA found no magnetic order in half, and typically differed by a factor of two in the rest."}, "notes": ["The remaining notes are on the crystal's structure and ground state.", "r²SCAN puts the magnetic metals Cr, Fe and Co too low in energy beside many of their compounds, so one that has been made can seem unstable, most of all where that element is among its competing phases.", "r²SCAN can give a metal moments that are too large, or that the real one lacks, and can choose the wrong order."], "caution": "The crystal's structure or ground state is in some doubt; see the notes after the results.", "values": {"log_moment_slope_with_log_volume": 1.49, "hydrostatic_bulk_modulus_GPa": 147}, "structure": {"cell": {"a": 3.048, "c": 10.951}, "sites": [["Fe", "1a", 0, 0, 0], ["Fe", "2g", 0, 0, 0.2382], ["Ru", "1b", 0, 0, 0.5], ["Al", "2h", 0.5, 0.5, 0.1222], ["Al", "2h", 0.5, 0.5, 0.3731]], "relaxed_in": "r²SCAN", "starting_structure": "a calculated one from the Alexandria database"}, "ground_state": {"method": "r²SCAN", "program": "dft", "energy_above_hull_meV_per_atom": 101, "magnetic_order": "antiferromagnetic"}, "notes_on_the_results": {"notes": ["With 2% less and more volume (steps of 0.02 in ln V), and the shape and atoms relaxed, in the same magnetic order, the pressure changes by +3.08 and −2.81 GPa, which is a bulk modulus of 147 GPa. Each 1% of volume changes a by 0.39% and c by 0.22%.", "The integral of the spin density's size, which is 0.91 μB per atom, changes by −3.00% when squeezed and by +2.96% when stretched, so d ln m/d ln V is 1.49.", "The remaining notes are on the crystal's structure and ground state.", "In its magnetic order, a distortion strains the crystal by up to 0.6%, which is averaged out in the structure that is given."]}, "run_times": {"this_property": ["r²SCAN relaxation in a fixed cell, 8 runs (16 atoms, 432 k-points, spin-polarised): from 22 s (2 steps) to 75 s (3 steps) on 16 vCPUs, summing to 5.5 min."]}}